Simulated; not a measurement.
{"formula": "BaAg2GaSn", "space_group": "Imm2", "property": "surface energy and work function", "of": {"face": "(0 0 1)", "terminations": ["half a plane of Ag, with Ba at 1.32 Å beneath it as cut", "half a plane of Ag, with Sn at 1.50 Å beneath it as cut"]}, "method": {"name": "r²SCAN on a slab", "program": "dft", "known_error": "In our r²SCAN tests, work functions were 0.2 eV too low on average and up to 0.7 (37 faces of 16 crystals), and five elements' mean surface energies within 21% of measurement; compounds' are untested."}, "notes": ["The surface stress is rough: in our test on one face of a metal, it went from 0.8 to 1.9 N/m with the mesh and the thickness.", "The cut leaves half of one plane on each side, and a face that ends in a whole plane can have very different values.", "The slab's two sides differ, so its energy and stress are their means, and any pair of numbers is in the order of the terminations.", "The slab is bare and stoichiometric. A learned potential (PET-OMat) chose its cut and starting positions, from which r²SCAN relaxed it, with its middle held. A reconstruction may have been missed, and no other thickness was tried.", "The values leave out spin–orbit coupling."], "values": {"mean_surface_energy_J_per_m2": 0.78, "work_function_eV": [3.2, 4.42], "mean_tensile_surface_stress_averaged_over_directions_N_per_m": 0.6, "outer_atoms_move_out_from_slab_middle_A": [{"Ag": -0.19}, {"Ag": -0.79}]}, "structure": {"cell": {"a": 4.615, "b": 4.773, "c": 11.417}, "sites": [["Ba", "2a", 0, 0, 0], ["Ag", "2a", 0, 0, 0.3845], ["Ag", "2b", 0, 0.5, 0.7279], ["Ga", "2a", 0, 0, 0.6155], ["Sn", "2b", 0, 0.5, 0.2532]], "relaxed_in": "r²SCAN", "starting_structure": "a calculated one from the Alexandria database", "slab": {"atoms": 30, "thickness_A": 17.1, "surface_cell": {"a": 6.64, "b": 6.64, "gamma": 88.1}}}, "ground_state": {"method": "r²SCAN", "program": "dft", "energy_above_hull_meV_per_atom": 34, "magnetic_order": "none"}, "notes_on_the_results": {"notes": ["The cut breaks 18.2 Ba–Ag (3.57 to 3.92 Å), 9.1 Ba–Sn (3.64 Å), 4.5 Ag–Ag (2.92 Å), 4.5 Ag–Sn (2.82 Å) and 2.3 Ag–Ga (2.64 Å) bonds per nm², for the two new faces together.", "Another cut of this face gives 0.78 J/m², as the mean of its two sides."]}, "run_times": {"this_property": ["The learned potential PET-OMat, first guess at the structure, which DFT may not use (5 atoms): 6 s on 4 vCPUs (AMD EPYC).", "The learned potential PET-OMat, screening and relaxations of candidate slabs, 3 runs (at most 112 atoms): from 48 s (1 face) to 2.7 min (12 faces) on 16 vCPUs (AMD EPYC), summing to 4.4 min.", "r²SCAN relaxation in a fixed cell, 6 runs (cell with vacuum): from 17 s (15 atoms, 64 k-points, 4 steps) to 3.6 min (40 atoms, 24 k-points, 6 steps) on 16 vCPUs, summing to 12 min.", "r²SCAN single point, 10 runs: from 18 s (5 atoms, 2,160 k-points) to 11 min (60 atoms, 45 k-points, cell with vacuum) on 16 vCPUs, summing to 20 min.", "r²SCAN single point, 2 runs (5 atoms): 82 s (12×12×12 k-mesh) and 5.3 min (1,863 k-points) on 4 vCPUs (Intel Xeon).", "Together these used 10 vCPU-hours.", "These runs were for 6 cuts of its faces together."]}}